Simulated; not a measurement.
{"property": "migration barrier, by several methods", "host": "ZnO", "host_structure": "wurtzite", "defect": "interstitial F", "charge": -1, "unpaired_electrons": 0, "definition": "The highest point of the lowest path that was found on which the guest can travel without end in at least one direction, counted from the defect's lowest form (a form is a relaxed local minimum), at a fixed charge and spin. As for diffusion in equilibrium, the path needn't pass through that form, though a guest that starts there has to get out of it first. The guest may take a host atom's site while that atom stays beside it (within 3.3 Å for the lowest form, unless the path has a lower one, and about 4.7 Å on the way, or 0.3 Å more in the larger cell). It leaves out the energy to form the defect, and any trapping at others. That path is r²SCAN's, for travel within the (0 0 1) plane. A rough first look in r²SCAN tried the charges +1 and −1, and set aside +1, for which it had no lowest form that held its carriers. This one was taken as the only one left. It needn't be the stable one at a given Fermi level.", "in_every_method": "The structures are r²SCAN's, in fixed supercells on the host's r²SCAN lattice, and the other methods' values are at those. A method shares the doubts of those that it builds on. There is no zero-point, thermal or spin–orbit term, and the two functionals have no added dispersion term. The values are for supercells with no spin polarisation, and a state with opposite moments on two parts of the defect can be lower. A charged cell has a uniform background, and no correction, which would nearly cancel in a barrier.", "check_against_measurements": "The only measured barriers of interstitials in oxides were of H, Li and He in TiO₂, SnO₂ and In₂O₃. The methods agreed far better with each other than with those. The search can miss a lower form or path, which no later method would mend, and a measured barrier can include trapping or be along a harder direction.", "methods": [{"method": "r²SCAN", "program": "dft", "how": "Plane-wave PAW DFT, on the host's r²SCAN lattice, with the supercell fixed and all atoms free. Forms were relaxed from many starts and joined by climbing-image elastic bands, in r²SCAN at 420 eV, in 96 sites with one mean-value k-point. The search then went on from its low forms and hops in 300 sites with one mean-value k-point. In all it took 85 relaxations and 56 bands in r²SCAN. r²SCAN's barrier is from single points on the deciding structures, at 520 eV with 2×2×2 k-points. Those runs were made earlier, and aren't among the times below.", "known_error": "It missed 5 measured barriers in oxides by 0.42 eV on average (at worst 1.16 too low).", "barrier_eV": 0.72}, {"method": "HSE06", "program": "dft", "how": "r²SCAN's value, plus the change from r²SCAN to HSE06 in self-consistent single points, in 96 sites at 520 eV with one mean-value k-point.", "known_error": "It missed 5 measured barriers in oxides by 0.44 eV on average (at worst 1.17 too low).", "barrier_eV": 0.77}, {"method": "RPA+ on r²SCAN's orbitals", "program": "dft", "how": "r²SCAN's value, plus the change from r²SCAN to exact exchange with random-phase correlation and a local short-range correction, evaluated once on r²SCAN's orbitals. That is for the whole cell of 96 sites at 500 eV, without the cores' correlation, at the one k-point (½, ½, 0).", "known_error": "It missed 5 measured barriers in oxides by 0.47 eV on average (at worst 1.16 too low). Another k-point moved its change by up to 0.24 eV in a test with a small gap, and by 0.03 or less in four others.", "barrier_eV": 0.86, "each_run_with_its_scf": ["35.5 minutes on 32 vCPUs, with 29 GiB", "28.8 minutes on 32 vCPUs, with 28 GiB"]}, {"method": "RPA+ on HSE06's orbitals", "program": "dft", "how": "HSE06's value, plus the change from HSE06 to exact exchange with random-phase correlation and a local short-range correction, evaluated once on HSE06's orbitals. That is for the whole cell of 96 sites at 500 eV, without the cores' correlation, at the one k-point (½, ½, 0).", "known_error": "It missed 5 measured barriers in oxides by 0.47 eV on average (at worst 1.16 too low). Other k-points moved its change by up to 0.05 eV in five hops in Si and Ge.", "barrier_eV": 0.85, "each_run_with_its_scf": ["38.7 minutes on 32 vCPUs, with 37 GiB", "35.5 minutes on 32 vCPUs, with 37 GiB"]}, {"method": "CCSD(T) embedded in RPA+", "program": "dft", "how": "The value in RPA+ on HSE06's orbitals, plus the change when coupled cluster with singles, doubles and perturbative triples replaces it for 66 electrons on and around 1 F, 1 O and 5 Zn, in the same cell and at the same k-point. It keeps about 8 to 11 virtual natural orbitals for each occupied one, with an MP2 correction for more. The rest of the crystal stays in RPA+.", "known_error": "It missed 5 measured barriers in oxides by 0.46 eV on average (at worst 1.13 too low). A larger region or more virtual orbitals moved it by up to 0.03 eV in five simple closed-shell hops.", "barrier_eV": 0.87, "each_run_with_its_scf_and_rpa": ["88.4 minutes on 32 vCPUs, with 43 GiB", "95.2 minutes on 32 vCPUs, with 42 GiB"]}], "warnings_in_those_runs": {"correlation_precision": "With these settings, the correlated method runs partly below double precision."}, "structures": {"about": "r²SCAN's places in the smaller cell, in Å, of the atoms near the change, at the minimum and then at the saddle, where like atoms are paired by nearness. The saddle needn't lie beside the minimum, so the arrows needn't show a single hop, and an atom's periodic image may be nearer to the guest than the place that is shown. A star marks CCSD(T)'s region.", "unit_cell_ang": [[3.235, 0.0, 0.0], [-1.618, 2.802, 0.0], [0.0, 0.0, 5.211]], "supercell_ang": [[0.0, 0.0, 10.422], [0.0, 11.207, 0.0], [-9.705, -5.603, 0.0]], "atoms": ["F* 0.00 0.00 0.00 → 0.68 0.62 -0.52", "O* 1.70 0.98 -1.57 → 2.63 0.40 -2.05", "Zn* 1.62 0.94 -3.51 → 1.66 0.90 -3.58", "Zn* -0.01 1.84 -0.84 → -0.46 2.13 -0.61", "Zn* 3.25 1.87 -0.85 → 3.33 1.76 -0.92", "Zn* 1.60 -0.92 -0.84 → 1.78 -1.00 -0.92", "Zn* -1.60 -0.92 -0.84 → -1.48 -0.85 -0.86", "Zn 1.55 0.91 1.71 → 1.50 0.91 1.58", "O 1.76 -1.01 1.24 → 1.69 -1.03 1.14", "O -1.76 -1.01 1.24 → -1.60 -0.91 1.13", "O -0.01 2.04 1.24 → -0.16 2.03 1.35", "Zn 0.00 -1.81 1.71 → 0.03 -1.86 1.71", "Zn -1.57 0.91 1.71 → -1.69 0.92 1.84", "O 0.00 -1.96 -1.57 → 0.07 -1.89 -1.50", "O -1.71 0.98 -1.57 → -1.77 0.99 -1.50", "Zn 4.85 0.94 -3.44 → 4.74 0.93 -3.37", "O 4.87 0.94 -1.46 → 5.12 0.96 -1.43", "Zn 3.22 -1.86 -3.45 → 3.20 -1.80 -3.41", "O 3.22 -1.86 -1.47 → 3.38 -2.08 -1.46", "O 3.26 1.88 -4.11 → 3.27 1.93 -4.25", "O 1.62 -0.94 -4.13 → 1.59 -1.01 -4.23", "Zn 4.84 -0.93 -0.84 → 4.84 -0.90 -0.90", "O 3.25 3.75 -1.47 → 3.25 3.66 -1.48", "O 0.00 1.87 -4.13 → 0.03 1.84 -4.08", "O 3.21 1.85 1.13 → 3.19 1.84 1.05", "O 0.00 3.72 -1.47 → -0.02 3.77 -1.47", "O 4.85 -0.93 -4.05 → 4.85 -0.92 -4.08"]}, "run_times": ["r²SCAN single point, in the DFT code, 2 runs (97 atoms): 11 to 12 s each on 16 vCPUs (AMD EPYC).", "HSE06 single point, in the DFT code, 2 runs (97 atoms): 62 to 77 s each on 16 vCPUs (AMD EPYC).", "RPA+ single point on r²SCAN's orbitals, in the DFT code, 2 runs (97 atoms): 1,726 to 2,129 s each on 32 vCPUs (AMD EPYC).", "RPA+ single point on HSE06's orbitals, in the DFT code, 2 runs (97 atoms): 2,130 to 2,326 s each on 32 vCPUs (AMD EPYC).", "CCSD(T) within RPA+ single point on HSE06's orbitals, in the DFT code, 2 runs (97 atoms): 5,305 to 5,713 s each on 32 vCPUs (AMD EPYC)."]}